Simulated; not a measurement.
{"formula": "ZrPO4", "space_group": "Cm", "property": "Bader charges", "method": {"name": "r²SCAN, with Bader's analysis of the density", "program": "our DFT code", "known_error": "In our tests on over 100 crystals, our DFT code's and VASP's mean charges of an element differed by 0.01 e in the median, and by about 0.3 e at most, in perchlorates, where our DFT code's match a calculation with all the electrons."}, "notes": ["Sites are numbered by element in the order of the structure's list, and are given only where an element's atoms differ by 0.05 e or more.", "A Bader charge is not an oxidation state: in a salt it's usually smaller, and in an alloy it also counts how the atoms share the space.", "Our own script averages the atoms' charges, and gives any maximum of the density on a bond between two like atoms of a non-metal or metalloid to those atoms.", "The remaining notes are on the crystal's structure and ground state.", "The gap in r²SCAN is typically 20 to 30% too narrow, by our tests."], "values": {"mean_charges_e": {"Zr": 2.73, "P": 3.14, "O": -1.47}, "charges_of_unlike_sites_e": {"P1": 2.37, "P2": 3.91, "O1": -1.51, "O2": -1.23, "O3": -1.54, "O4": -1.5, "O5": -1.46, "O6": -1.52}, "mean_basin_volumes_Å3": {"Zr": 10.3, "P": 8.5, "O": 15.5}}, "structure": {"cell": {"a": 8.565, "b": 6.599, "c": 6.185, "beta": 109.15}, "sites": [["Zr", "2a", 0, 0, 0], ["Zr", "2a", 0.4733, 0, 0.2311], ["P", "2a", 0.5508, 0, 0.7903], ["P", "2a", 0.9175, 0, 0.429], ["O", "2a", 0.0234, 0, 0.6782], ["O", "2a", 0.239, 0, 0.1656], ["O", "2a", 0.7348, 0, 0.3938], ["O", "2a", 0.7423, 0, 0.8785], ["O", "4b", -0.0001, 0.3249, 0.943], ["O", "4b", 0.4681, 0.3206, 0.3028]], "relaxed_in": "r²SCAN", "starting_structure": "a calculated one from the Alexandria database"}, "ground_state": {"method": "r²SCAN", "program": "our DFT code", "energy_above_hull_meV_per_atom": 101, "magnetic_order": "none"}, "notes_on_the_results": {"notes": ["The basins leave out 2% of the cell, where the density is under 0.001 electrons per bohr³."]}, "run_times": {"this_property": ["Our DFT code, r²SCAN single point with Bader charges (12 atoms, 245 k-points): 32 s on 4 vCPUs (AMD EPYC)."]}}